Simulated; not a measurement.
{"formula": "SrCoC", "space_group": "P2_1/c", "property": "relaxed structure and formation energy", "method": {"name": "r²SCAN", "program": "our DFT code", "known_error": "On alloys and other crystals with few anions or none in our tests, it missed measured formation enthalpies by 0.05 eV per atom and volumes by 1.5% on average. Its competing phases and elements may have used any of our builds. Put on one zero, their energies agreed within 0.13 meV per atom in nine of ten, but about one magnetic run in fifty ended in another state."}, "notes": ["A learned potential took the relaxation's first steps, and DFT finished it. No distortion of lower symmetry was looked for, except any that an order of spins or orbitals brings, so the crystal may be unstable against one.", "The hull is built from a list of measured and predicted phases of these elements, in the same method. Most of those were relaxed by a learned potential and then loosely by DFT, which in a few left the potential's cell as it was.", "In our tests the cohesive energies of 22 transition metals missed by 0.4 eV per atom on average, and a compound carries its elements' errors in proportion.", "The states at the Fermi level are averaged over about 0.1 eV.", "Our list of phases has no other structure of this formula, so none was compared.", "r²SCAN puts the magnetic metals Cr, Fe and Co too low in energy beside many of their compounds, so one that has been made can seem unstable, most of all where that element is among its competing phases. In our tests, the formation energies of CoSb, Co₂P, Zr₂Co, HfCo₂, FeGe, FeSi and Cr₃Si lay about 0.1 to 0.2 eV per atom above measured ones, but those of Pt's alloys with Cr or Fe (CrPt₃, FePt, FePt₃ and Fe₃Pt) lay about as far below."], "structure": {"cell": {"a": 5.586, "b": 6.264, "c": 6.372, "beta": 120.6}, "sites": [["Sr", "4e", 0.1492, 0.0428, 0.3334], ["Co", "4e", 0.4625, 0.6272, 0.613], ["C", "4e", 0.4542, 0.6635, 0.3158]], "relaxed_in": "r²SCAN", "before_relaxation": {"source": "a calculated one from the Alexandria database", "space_group": "P2_1/c", "cell": {"a": 5.641, "b": 6.32, "c": 6.426, "beta": 120.85}, "sites": [["Sr", "4e", 0.1507, 0.0435, 0.3334], ["Co", "4e", 0.462, 0.6275, 0.6129], ["C", "4e", 0.4522, 0.6631, 0.3151]]}}, "values": {"formation_energy_eV_per_atom": 0.002, "energy_above_hull_meV_per_atom": 97, "cohesive_energy_eV_per_atom": 4.71, "band_gap_eV": 0.0, "states_at_fermi_level_per_eV_per_atom": 0.13, "unenhanced_sommerfeld_coefficient_mJ_per_K2_per_mol_of_atoms": 0.31, "density_g_per_cm3": 5.49, "volume_Å3_per_atom": 15.99, "magnetic_order": "none", "dimensions_of_bonding": 3, "is_polar": false, "nearest_neighbours_Å": {"Co–C": 1.86, "Sr–C": 2.87}, "neighbours": {"Sr": "5 C at 2.87 to 3.09 Å and 5 Co at 2.89 to 3.19 Å", "Co": "3 C (1 at 1.86 and 2 at 1.88 Å), 1 Co at 2.32 Å and 5 Sr at 2.89 to 3.19 Å [CoC₃ trigonal plane]", "C": "3 Co (1 at 1.86 and 2 at 1.88 Å) and 5 Sr at 2.87 to 3.09 Å"}, "shortest_distances_of_other_pairs_Å": {"Sr–Sr": 3.34}, "lowest_mixture_of_other_formulas": [{"formula": "Sr2C3", "space_group": "C2/m", "share_of_atoms": 0.556, "formation_energy_eV_per_atom": -0.172, "structure_is_from": "our own calculations"}, {"formula": "Co", "share_of_atoms": 0.333}, {"formula": "Sr", "share_of_atoms": 0.111}], "energy_above_that_mixture_meV_per_atom": 97}, "repeats": [{"of": "relaxation and ground state", "report": ["VASP relaxed SrCoC again in r²SCAN, from our DFT code's structure but with its own starting spins, with VASP's own PAW files and energies of the elements. Our DFT code's values are in brackets.", "It has space group P2_1/c, with a = 5.585 Å (5.586 Å), b = 6.259 Å (6.264 Å), c = 6.373 Å (6.372 Å), β = 120.60° (120.60°), and no atom shifted by more than 0.006 Å within the cell.", "Formation energy: 0.004 eV per atom (0.002).", "Volume: 15.98 Å³ per atom (15.99).", "Gap: 0.00 eV (0.00)."], "run_times": {"this_calculation": ["The learned potential PET-OMat, finite-difference Hessian to precondition DFT's relaxation (12 atoms): 10 s on 4 vCPUs (Intel Xeon)."]}}], "notes_on_the_results": {"notes": ["Through its 5 C, Sr shares a face with 1 Sr, edges with 1 Sr and 4 Co, and corners with 14 Sr (Sr–C–Sr 69 to 154°) and 7 Co. Through its 3 C, Co shares edges with 4 Sr and 1 Co, and corners with 7 Sr and 4 Co (Co–C–Co 140 to 142°).", "The formation energy is relative to fcc Sr (ferromagnetic in r²SCAN, unlike the real metal; the moments lower that metal by about 8 meV per Sr atom), ferromagnetic fcc Co (lower in r²SCAN than its usual form) and graphite.", "The relaxed crystal is itself among the listed phases, one from Alexandria.", "No lower state came from starting with parallel or opposed spins.", "It has no gap, as the valence and conduction bands overlap, by at least 0.27 eV."]}, "run_times": {"relaxation_and_ground_state": ["The learned potential PET-OMat, first guess at the structure, which DFT may not use (12 atoms): 9 s on 4 vCPUs (Intel Xeon).", "Our DFT code, r²SCAN single point, 3 runs (12 atoms): from 13 s (192 k-points, light settings) to 16 s (48 k-points, spin-polarised) on 4 vCPUs (AMD EPYC), summing to 43 s.", "Our DFT code, r²SCAN single point, 8 runs: from 11 s to 20 s (both of those: 12 atoms, 180 k-points, spin-polarised, light settings) on 16 vCPUs (AMD EPYC), summing to 2.0 min.", "Our DFT code, r²SCAN relaxation (12 atoms, 210 k-points, 6 steps): 15 s on 16 vCPUs (AMD EPYC).", "Our DFT code, r²SCAN single point with band energies, 3 runs (12 atoms, 252 k-points): from 10 s (bands at 38 k-points) to 26 s (bands at 1,102 k-points) on 16 vCPUs (AMD EPYC), summing to 53 s.", "Together these used 54 vCPU-minutes."]}}